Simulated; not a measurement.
{"formula": "Li2MnCr(PO4)2", "space_group": "P2_1/m", "property": "relaxed structure and formation energy", "method": {"name": "r²SCAN+U (U = 1.7 eV on Mn and 1 eV on Cr)", "program": "dft", "known_error": "On oxides and halides with a U in our tests, it missed measured formation enthalpies by 0.03 eV per atom and volumes by 1% on average. Its competing phases and elements may have used any of our builds. Put on one zero, their energies agreed within 0.13 meV per atom in nine of ten, but about one magnetic run in fifty ended in another state."}, "notes": ["A learned potential took the relaxation's first steps, and DFT finished it. No distortion of lower symmetry was looked for, except any that an order of spins or orbitals brings, so the crystal may be unstable against one.", "The hull is built from a list of measured and predicted phases of these elements, in the same method. Most of those were relaxed by a learned potential and then loosely by DFT, which in a few left the potential's cell as it was.", "The energies of the metals with a U, and of O₂, F₂ and Cl₂, each have a shift that is fitted to measured formation enthalpies.", "A label such as Li1 counts that element's sites, in the structure's order.", "The formation energy is relative to bcc Li, Mn's fitted energy, Cr's fitted energy, black P (measured enthalpies usually start from red P or else from white P, which lies higher) and O₂'s fitted energy.", "Our list of phases has no other structure of this formula, so none was compared.", "The relaxed crystal is itself among the listed phases, one from the Materials Project.", "Its gap is called direct or indirect in the zone of the magnetic cell, which is twice as large as the crystal's primitive cell and folds its bands.", "In our tests on oxides, the gap in r²SCAN with a U missed measured ones by 0.5 eV on average, and was about as often too wide as too narrow.", "r²SCAN+U can choose the wrong magnetic order, or give one to a crystal that really has none."], "caution": "Some of these results are doubtful; see the notes after them.", "structure": {"cell": {"a": 4.721, "b": 6.2, "c": 10.245, "beta": 91.65}, "sites": [["Li", "2a", 0, 0, 0], ["Li", "2d", 0.5, 0, 0.5], ["Mn", "2e", 0.0329, 0.25, 0.2825], ["Cr", "2e", 0.4429, 0.25, 0.7848], ["P", "2e", 0.5809, 0.25, 0.089], ["P", "2e", 0.9037, 0.25, 0.5956], ["O", "2e", 0.2295, 0.25, 0.6043], ["O", "2e", 0.2581, 0.25, 0.0912], ["O", "2e", 0.6943, 0.25, 0.9485], ["O", "2e", 0.7854, 0.25, 0.4536], ["O", "4f", 0.2239, 0.5489, 0.3382], ["O", "4f", 0.2812, 0.5533, 0.8405]], "relaxed_in": "r²SCAN+U (U = 1.7 eV on Mn and 1 eV on Cr)", "before_relaxation": {"source": "a calculated one from the Materials Project", "space_group": "P2_1/m", "cell": {"a": 4.784, "b": 6.258, "c": 10.422, "beta": 91.47}, "sites": [["Li", "2a", 0, 0, 0], ["Li", "2d", 0.5, 0, 0.5], ["Mn", "2e", 0.0271, 0.25, 0.2816], ["Cr", "2e", 0.4524, 0.25, 0.7836], ["P", "2e", 0.5814, 0.25, 0.0895], ["P", "2e", 0.9082, 0.25, 0.5958], ["O", "2e", 0.2327, 0.25, 0.604], ["O", "2e", 0.26, 0.25, 0.0922], ["O", "2e", 0.6964, 0.25, 0.9504], ["O", "2e", 0.7899, 0.25, 0.4553], ["O", "4f", 0.219, 0.5493, 0.3378], ["O", "4f", 0.282, 0.5532, 0.8404]]}}, "values": {"formation_energy_eV_per_atom": -2.473, "energy_above_hull_meV_per_atom": 23, "band_gap_eV": 1.77, "gap_is_direct": false, "least_direct_gap_eV": 1.81, "density_g_per_cm3": 3.44, "volume_Å3_per_atom": 10.7, "magnetic_order": "antiferromagnetic", "kind_of_order_is_decided_in_this_method": true, "net_moment_μB_per_formula_unit": 0.0, "dimensions_of_bonding": 3, "is_polar": false, "nearest_neighbours_Å": {"P–O": 1.52, "Cr–O": 2.03, "Li–O": 2.1, "Mn–O": 2.13}, "neighbours": {"Li1 and Li2": "6 O at 2.10 to 2.29 Å [LiO₆ octahedron, angles 70 to 110°]", "Mn": "6 O (3 at 2.13, 1 at 2.26 and 2 at 2.27 Å) [MnO₆ octahedron, angles 65 to 121°]", "Cr": "6 O (4 at 2.03 to 2.11 and 2 at 2.39 Å)", "P1 and P2": "4 O at 1.52 to 1.55 Å", "O1 and O3": "1 P at 1.54 to 1.55 Å, 1 Cr at 2.03 to 2.08 Å and 2 Li at 2.17 to 2.29 Å", "O2 and O4": "1 P at 1.52 to 1.54 Å, 2 Li at 2.12 to 2.17 Å and 1 Mn at 2.13 to 2.26 Å", "O5": "1 P at 1.55 Å, 1 Li at 2.10 Å, 1 Mn at 2.13 Å and 1 Cr at 2.39 Å", "O6": "1 P at 1.55 Å, 1 Cr at 2.11 Å, 1 Li at 2.16 Å and 1 Mn at 2.27 Å"}, "shortest_distances_of_other_pairs_Å": {"Li–Li": 3.1, "Li–Mn": 3.28, "Li–Cr": 3.32, "Mn–Cr": 3.88}, "lowest_mixture_of_other_formulas": [{"formula": "LiMnPO4", "space_group": "Pnma", "share_of_atoms": 0.5, "formation_energy_eV_per_atom": -2.533, "structure_is_from": "the Materials Project"}, {"formula": "Li3Cr2(PO4)3", "space_group": "R-3", "share_of_atoms": 0.333, "formation_energy_eV_per_atom": -2.554, "structure_is_from": "the Materials Project"}, {"formula": "Cr2O3", "space_group": "R-3c", "share_of_atoms": 0.095, "formation_energy_eV_per_atom": -2.375, "structure_is_from": "the Materials Project"}, {"formula": "Li3PO4", "space_group": "Pmn2_1", "share_of_atoms": 0.057, "formation_energy_eV_per_atom": -2.662, "structure_is_from": "the Materials Project"}, {"formula": "P", "share_of_atoms": 0.014}], "energy_above_that_mixture_meV_per_atom": 23}, "notes_on_the_results": {"notes": ["Through its 6 O, Li1 shares edges with 2 Li, 2 Mn and 2 P, and corners with 4 Cr and 2 P. Through its 6 O, Li2 shares edges with 2 Li, 2 Cr and 2 P, and corners with 4 Mn and 2 P. Through its 6 O, Mn shares edges with 2 Li and 1 P, and corners with 4 Li, 4 Cr and 4 P. Through its 6 O, Cr shares edges with 2 Li and 1 P, and corners with 4 Li, 4 Mn and 4 P. Through its 4 O, P1 shares edges with 2 Li and 1 Mn, and corners with 2 Li, 1 Mn and 3 Cr. Through its 4 O, P2 shares edges with 2 Li and 1 Cr, and corners with 2 Li, 3 Mn and 1 Cr.", "Occupations of the d shells' natural orbitals, out of 1 for each spin, with U = 1 eV on Cr and 1.7 eV on Mn: Mn, majority 1.00 × 2, 0.99 × 3 and minority 0.08, 0.07, 0.03 × 2, 0.02; Cr, majority 0.99 × 2, 0.98 × 2, 0.19 and minority 0.14, 0.08, 0.04 × 2, 0.03.", "The electrons with a U may settle in several states, and this is the lowest that a search found in this cell."]}, "run_times": {"relaxation_and_ground_state": ["The learned potential PET-OMat, first guess at the structure, which DFT may not use (28 atoms): 9 s on 4 vCPUs (Intel Xeon).", "r²SCAN+U single point, 38 runs (spin-polarised): from 7 s (28 atoms, 36 k-points, light settings) to 75 s (56 atoms, 70 k-points) on 16 vCPUs (Intel Xeon), summing to 12 min.", "r²SCAN+U search for the lowest filling of the orbitals (28 atoms, 12 k-points, spin-polarised, light settings): 1.8 min on 4 vCPUs (Intel Xeon).", "r²SCAN+U search for the lowest filling of the orbitals (56 atoms, 9 k-points, spin-polarised, light settings): 10 s on 16 vCPUs (Intel Xeon).", "r²SCAN+U relaxation (28 atoms, 36 k-points, spin-polarised, 6 steps): 30 s on 16 vCPUs (Intel Xeon).", "r²SCAN+U single point with band energies, 2 runs (56 atoms, 70 k-points, spin-polarised): 64 s (bands at 30 k-points) and 2.0 min (bands at 53 k-points) on 16 vCPUs (Intel Xeon).", "Together these used 4.3 vCPU-hours."]}}